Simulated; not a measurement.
{"formula": "MnSc2VO6", "space_group": "P1", "property": "infrared spectrum", "method": {"name": "r²SCAN+U (U = 1.7 eV on Mn and 1 eV on V), from the harmonic vibrations at Γ and the Born charges, with those charges from Berry phases, and with the electronic permittivity in HSE06", "program": "dft", "known_error": "In our tests of r²SCAN on 200 measured infrared and Raman lines of 41 crystals, half of the frequencies were within 1.6% and nine in ten within 7%, soft ones worst, but no intensity was compared with a measurement; none of those tests was on a magnet."}, "notes": ["In our tests HSE06's electronic permittivity was 5% below the measured one in MnO, and 7 to 25% below PBEsol+U's in four oxides.", "By symmetry, the optical modes are 27A, seen in both Raman and infrared spectra.", "Only a few kinds of bond are examined in naming a mode's motion, so it may also stretch others.", "The lines are at their harmonic, transverse frequencies. Stability away from Γ wasn't calculated. Intensities are areas, averaged over directions and for a mole of the formula as it's written. A relative one has the largest as 100. Only the main shares of the kinetic energy are given.", "The remaining notes are on the crystal's structure and ground state.", "In our tests on oxides, the gap in r²SCAN with a U missed measured ones by 0.5 eV on average, and was about as often too wide as too narrow.", "r²SCAN+U can choose the wrong magnetic order, or give one to a crystal that really has none."], "caution": "Some of these results are doubtful; see the notes after them.", "structure": {"cell": {"a": 5.204, "b": 5.241, "c": 5.567, "alpha": 61.95, "beta": 62.65, "gamma": 60.47}, "sites": [["Mn", "1a", 0, 0, 0], ["Sc", "1a", 0.2139, 0.2097, 0.3533], ["Sc", "1a", 0.7119, 0.7239, 0.8461], ["V", "1a", 0.5074, 0.5161, 0.4639], ["O", "1a", 0.1297, 0.788, 0.6538], ["O", "1a", 0.3194, 0.6021, 0.1805], ["O", "1a", 0.4046, 0.1402, 0.659], ["O", "1a", 0.5982, 0.9034, 0.1695], ["O", "1a", 0.7659, 0.4277, 0.6476], ["O", "1a", 0.8923, 0.3235, 0.1731]], "relaxed_in": "r²SCAN+U (U = 1.7 eV on Mn and 1 eV on V)", "starting_structure": "a calculated one from the Alexandria database"}, "values": {"infrared_active_lines": 27, "strongest_line_cm-1": 321, "its_intensity_km_per_mol": 1346, "total_intensity_km_per_mol": 12140, "highest_polar_longitudinal_frequency_cm-1": 775, "lines": [{"frequency_cm-1": 158, "symmetry": "A", "relative_intensity": 4, "raman_active": true, "kinetic_energy": "Mn 61%, Sc 17%"}, {"frequency_cm-1": 201, "symmetry": "A", "relative_intensity": 21, "raman_active": true, "kinetic_energy": "O 47%, Mn 35%", "motion": "stretches Mn–O"}, {"frequency_cm-1": 214, "symmetry": "A", "relative_intensity": 19, "raman_active": true, "kinetic_energy": "Mn 51%, O 22%, Sc 20%"}, {"frequency_cm-1": 229, "symmetry": "A", "relative_intensity": 13, "raman_active": true, "kinetic_energy": "Sc 36%, Mn 34%, V 22%"}, {"frequency_cm-1": 244, "symmetry": "A", "relative_intensity": 4, "raman_active": true, "kinetic_energy": "Sc 37%, Mn 25%, V 23%"}, {"frequency_cm-1": 253, "symmetry": "A", "relative_intensity": 6, "raman_active": true, "kinetic_energy": "Sc 67%, V 22%"}, {"frequency_cm-1": 270, "symmetry": "A", "relative_intensity": 63, "raman_active": true, "kinetic_energy": "O 56%, Sc 41%"}, {"frequency_cm-1": 276, "symmetry": "A", "relative_intensity": 40, "raman_active": true, "kinetic_energy": "Sc 57%, O 33%"}, {"frequency_cm-1": 287, "symmetry": "A", "relative_intensity": 53, "raman_active": true, "kinetic_energy": "O 65%, Sc 30%"}, {"frequency_cm-1": 306, "symmetry": "A", "relative_intensity": 33, "raman_active": true, "kinetic_energy": "O 62%, Sc 33%"}, {"frequency_cm-1": 321, "symmetry": "A", "relative_intensity": 100, "raman_active": true, "kinetic_energy": "O 78%"}, {"frequency_cm-1": 351, "symmetry": "A", "relative_intensity": 18, "raman_active": true, "kinetic_energy": "O 42%, Sc 41%, V 16%"}, {"frequency_cm-1": 353, "symmetry": "A", "relative_intensity": 15, "raman_active": true, "kinetic_energy": "O 78%", "motion": "bends VO₆ groups"}, {"frequency_cm-1": 372, "symmetry": "A", "relative_intensity": 29, "raman_active": true, "kinetic_energy": "O 91%", "motion": "bends VO₆ groups"}, {"frequency_cm-1": 393, "symmetry": "A", "relative_intensity": 57, "raman_active": true, "kinetic_energy": "O 62%, V 20%, Sc 16%", "motion": "stretches Sc–O"}, {"frequency_cm-1": 408, "symmetry": "A", "relative_intensity": 91, "raman_active": true, "kinetic_energy": "O 58%, V 24%, Sc 16%", "motion": "stretches Sc–O"}, {"frequency_cm-1": 420, "symmetry": "A", "relative_intensity": 60, "raman_active": true, "kinetic_energy": "O 79%"}, {"frequency_cm-1": 426, "symmetry": "A", "relative_intensity": 52, "raman_active": true, "kinetic_energy": "O 83%", "motion": "stretches Sc–O"}, {"frequency_cm-1": 438, "symmetry": "A", "relative_intensity": 63, "raman_active": true, "kinetic_energy": "O 60%, Sc 21%, V 18%", "motion": "stretches Sc–O"}, {"frequency_cm-1": 452, "symmetry": "A", "relative_intensity": 17, "raman_active": true, "kinetic_energy": "O 84%", "motion": "stretches Sc–O"}, {"frequency_cm-1": 477, "symmetry": "A", "relative_intensity": 34, "raman_active": true, "kinetic_energy": "O 94%"}, {"frequency_cm-1": 508, "symmetry": "A", "relative_intensity": 33, "raman_active": true, "kinetic_energy": "O 93%", "motion": "stretches Sc–O"}, {"frequency_cm-1": 523, "symmetry": "A", "relative_intensity": 55, "raman_active": true, "kinetic_energy": "O 86%"}, {"frequency_cm-1": 553, "symmetry": "A", "relative_intensity": 2, "raman_active": true, "kinetic_energy": "O 95%", "motion": "bends VO₆ groups"}, {"frequency_cm-1": 563, "symmetry": "A", "relative_intensity": 3, "raman_active": true, "kinetic_energy": "O 94%", "motion": "bends VO₆ groups"}, {"frequency_cm-1": 625, "symmetry": "A", "relative_intensity": 10, "raman_active": true, "kinetic_energy": "O 97%", "motion": "bends VO₆ groups"}, {"frequency_cm-1": 657, "symmetry": "A", "relative_intensity": 6, "raman_active": true, "kinetic_energy": "O 98%", "motion": "stretches V–O"}]}, "ground_state": {"method": "r²SCAN+U", "program": "dft", "energy_above_hull_meV_per_atom": 46, "magnetic_order": "antiferromagnetic"}, "notes_on_the_results": {"notes": ["The second strongest line, at 408 cm⁻¹, is 91% as strong as the strongest, so a small error could make them change places.", "The Born charges, as means over directions and each element's atoms, are 2.45 for Mn, 4.04 for Sc, 4.98 for V and −2.59 for O. A line's dipole needn't follow from the mean Born charges, since their principal values run from 2.86 to 4.67 for Sc and from −4.29 to −1.39 for O."]}, "run_times": {"this_property": ["r²SCAN+U finite-difference Γ-point phonons with their ground state (20 atoms, 96 k-points, spin-polarised): 31 min on 16 vCPUs (Intel Xeon).", "r²SCAN+U single point with Berry-phase polarisation, 61 runs (20 atoms, 245 k-points, spin-polarised): 49 s to 3.0 min each on 16 vCPUs, summing to 1.8 h.", "HSE06 single point (20 atoms, 36 k-points, spin-polarised): 11 min on 16 vCPUs (Intel Xeon).", "HSE06 DFPT permittivity and Born charges with their ground state (20 atoms, 36 k-points, further k-points of its own for the field's response, spin-polarised): 13 min on 32 vCPUs (Intel Xeon).", "Together these used 48 vCPU-hours."]}}